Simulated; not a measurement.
{"formula": "TlAgZnF6", "space_group": "P-31c", "property": "spin–orbit splittings at the band edges", "method": {"name": "r²SCAN with spin–orbit coupling", "program": "dft", "known_error": "In our tests on 11 semiconductors with no atom heavier than tellurium, r²SCAN's split-off energies were typically 5% under the measured ones (in Carrier and Wei, arXiv:cond-mat/0403409), while its gaps are usually too narrow, and its spin splittings have had only one test against measurement (Sakano et al., arXiv:1205.3005)."}, "notes": ["The bands, and so the gap, were made self-consistent with spin–orbit coupling, with no atom moved.", "The crystal has an inversion, which with time reversal keeps every level twofold, so no band's spins are split.", "The remaining notes are on the crystal's structure and ground state.", "r²SCAN puts Cu's and Ag's filled d levels too high, so such a compound's gap is typically 1 to 2 eV too narrow, and can close."], "values": {"r²SCAN_gap_without_the_coupling_eV": 0.85, "r²SCAN_gap_with_the_coupling_eV": 0.8, "valence_top_at": "Γ", "conduction_bottom_at": "Γ", "valence_spin_splitting_meV": 0, "valence_spin_splitting_coefficient_α_eV_Å": 0, "conduction_spin_splitting_meV": 0, "conduction_spin_splitting_coefficient_α_eV_Å": 0}, "structure": {"cell": {"a": 5.641, "c": 9.752}, "sites": [["Tl", "2c", "1/3", "2/3", 0.25], ["Ag", "2b", 0, 0, 0], ["Zn", "2d", "2/3", "1/3", 0.25], ["F", "12i", 0.0198, 0.3742, 0.6372]], "relaxed_in": "r²SCAN", "starting_structure": "a calculated one from the Alexandria database"}, "ground_state": {"method": "r²SCAN", "program": "dft", "energy_above_hull_meV_per_atom": 44, "magnetic_order": "none"}, "notes_on_the_results": {"notes": ["Without the coupling, neither edge is a threefold level that lies clear of the other bands, so no split-off energy is given."]}, "run_times": {"this_property": ["r²SCAN+SOC single point with band energies (18 atoms, 75 k-points, with a search for the band edges over many further k-points): 19 s on 16 vCPUs (Intel Xeon)."]}}